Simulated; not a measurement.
{"formula": "HfZr4C4", "space_group": "I4/m", "property": "electric field gradients and quadrupole couplings", "method": {"name": "r²SCAN", "program": "dft", "known_error": "In our tests on 74 crystals, 83 quadrupole couplings of various elements lay typically 10% from the measured ones, and within 25% four times in five, though small ones can be far off."}, "notes": ["The gradients are for atoms at rest. Vzz is the tensor's principal value of largest size. A coupling is the size of eQVzz/h, for the isotope's tabulated quadrupole moment Q (Stone, IAEA, INDC(NDS)-0833, 2021).", "Spin–orbit coupling is left out, which can move the gradients at and beside Hf. In our tests it moved some heavy elements' by next to nothing, and Bi's in Bi₂Se₃ by over half."], "caution": "Some of these results are doubtful; see the notes after them.", "structure": {"cell": {"a": 7.446, "c": 4.696}, "sites": [["Hf", "2a", 0, 0, 0], ["Zr", "8h", 0.1883, 0.3904, 0], ["C", "8h", 0.0964, 0.705, 0]], "relaxed_in": "r²SCAN", "starting_structure": "a calculated one from the Alexandria database"}, "values": {"sites": {"Hf": {"Vzz_1e21_V_per_m2": 48.3, "asymmetry": 0.0, "Vzz_axis": "along c", "isotope": "177Hf", "quadrupole_coupling_size_MHz": 3936, "highest_NQR_line_MHz": 844}, "Zr": {"Vzz_1e21_V_per_m2": 6.34, "asymmetry": 0.17, "isotope": "91Zr", "quadrupole_coupling_size_MHz": 27.0, "highest_NQR_line_MHz": 8.05}, "C": {"Vzz_1e21_V_per_m2": -0.8, "asymmetry": 0.43}}}, "ground_state": {"method": "r²SCAN", "program": "dft", "energy_above_hull_meV_per_atom": 36, "magnetic_order": "none"}, "notes_on_the_results": {"notes": ["At Zr and C, a coarser mesh of k-points may change the gradient by up to a quarter, or by 0.04 × 10²¹ V/m² where it is small."]}, "run_times": {"this_property": ["r²SCAN single point with electric field gradients, 2 runs (9 atoms): 9 s (1,440 k-points) and 12 s (3,072 k-points) on 16 vCPUs (AMD EPYC)."]}}